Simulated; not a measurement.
{"formula": "Zr3O3N2", "space_group": "Cm", "property": "point defect", "of": {"defect": "Zr vacancy", "site": ["Zr", "2a", 0, 0, 0]}, "method": {"name": "r²SCAN supercell at one k-point, searched from several starting structures in PBEsol, corrected for its size, and set against HSE06's band edges", "program": "VASP 6.6.1, with our DFT code for the band edges and the permittivity, and pydefect 0.10.1 for the correction"}, "notes": ["At a charge of −2 or above, the vacancy's holes can bond the anions around it in many ways. So further starting structures brought those anions together, or moved one towards the empty site. The most promising new structures, if any, were also relaxed in r²SCAN, and count where it finds them clearly lower. A still lower one isn't ruled out.", "The remaining notes are on the crystal's structure and ground state.", "The gap in r²SCAN is typically 20 to 30% too narrow, by our tests."], "caution": "Some of these results are doubtful; see the notes after them.", "values": {"host_band_gap_eV": 3.88, "stable_charges": null, "transition_levels": [{"charges": "+2/+1", "above_valence_band_eV": 0.86, "below_conduction_band_eV": 3.02}, {"charges": "+1/0", "above_valence_band_eV": null, "below_conduction_band_eV": null}, {"charges": "0/-4", "above_valence_band_eV": null, "below_conduction_band_eV": null}], "formation_energy_with_fermi_level_at_valence_band_top_eV": {"+2": 5.07, "+1": 5.93, "0": null, "-1": 10.32, "-3": 13.15, "-4": 14.54}, "formation_energy_with_fermi_level_in_mid_gap_eV": 6.78, "growth_for_these_energies": {"favours_the_defect": "most", "chemical_potentials_from_elements_at_0_K_eV": {"Zr": -2.9}, "in_equilibrium_with": ["N₂ gas at 1000 K and 1 bar", "solid ZrO₂ from the Materials Project", "solid Zr₂ON₂ from the Materials Project"]}, "opposite_growth": {"chemical_potentials_from_elements_at_0_K_eV": {"Zr": -2.8}, "in_equilibrium_with": ["solid ZrO₂ from the Materials Project", "solid Zr₂ON₂ from the Materials Project", "solid ZrN from our own calculations"], "adds_to_formation_energy_eV": 0.1}, "unpaired_electrons": {"+2": 0, "+1": 1, "0": 0, "-4": 0}}, "structure": {"cell": {"a": 10.599, "b": 4.053, "c": 10.655, "beta": 90.39}, "sites": [["Zr", "2a", 0, 0, 0], ["Zr", "2a", 0.0025, 0, 0.3707], ["Zr", "2a", 0.0473, 0, 0.6823], ["Zr", "2a", 0.665, 0, 0.1903], ["Zr", "2a", 0.7147, 0, 0.4939], ["Zr", "2a", 0.7173, 0, 0.8711], ["O", "2a", 0.5504, 0, 0.0058], ["O", "2a", 0.6104, 0, 0.6866], ["O", "2a", 0.8093, 0, 0.046], ["O", "2a", 0.8124, 0, 0.3187], ["O", "2a", 0.8975, 0, 0.8155], ["O", "2a", 0.9018, 0, 0.5503], ["N", "2a", 0.0934, 0, 0.1785], ["N", "2a", 0.1531, 0, 0.8607], ["N", "2a", 0.1578, 0, 0.516], ["N", "2a", 0.5596, 0, 0.3595]], "relaxed_in": "r²SCAN", "starting_structure": "a calculated one from the Materials Project"}, "ground_state": {"method": "r²SCAN", "program": "our DFT code", "energy_above_hull_meV_per_atom": 3, "magnetic_order": "none"}, "notes_on_the_results": {"notes": ["Charges from +2 to −4 were calculated, in a supercell of 80 atoms whose images lie 10.6 Å apart. There, at one mean-value k-point, away from Γ, VASP relaxed 51 defect structures with PBEsol, and then, with r²SCAN, the best at each charge that the defect held. A relaxation stops, often at its first step in the second functional, once it is predicted to gain under 4 meV more in the first or 8 meV in the second, and that gain is counted. One that runs out of steps may have up to 50 meV left. The size correction (after Kumagai and Oba) uses a static permittivity of 13 to 25 by axis. Of three sites it is on the one that is lowest at a charge of −4, by 0.16 and 1.01 eV in PBEsol. Its other charges were started only there, and on another site its levels may differ. Of the six sites that Zr has, only three were calculated.", "Aligned by the mean electrostatic potential, HSE06's valence-band top lies 0.50 eV below r²SCAN's, and its conduction-band bottom 0.30 eV above r²SCAN's, whose gap is 3.08 eV with the supercell's settings. Unless it is said below, a deep level stays put while those edges move, so its depth changes by that edge's shift.", "At a charge of −4, its 4 nearest O (at first 2.08 to 2.24 Å away) move about 0.15 Å outwards, and its 2 nearest N (at first 2.14 to 2.21 Å away) move about 0.35 Å outwards. At a charge of +1, with one unpaired electron and 71% of the atoms' spin on two N, one N atom nearby moves 1.4 Å, and then has 1 N at 1.17 Å, while one other N atom moves 1.2 Å. At a charge of +2, one N atom nearby moves 2.7 Å, into the empty site, and then has 1 N at 1.13 Å.", "These energies put the crystal 3 meV per atom above its competing phases of other formulas, which is within the functional's error, so it is taken as level with them, which narrows the chemical potentials' range or fixes them.", "The following capture's numbers are only for information, and aren't settled, since the energy of one of its two charges isn't. At a charge of 0 the defect can capture a hole from the valence-band top, which frees 2.05 eV. The atoms then move, by 2.3 amu^½ Å in mass-weighted distance, and give 0.78 eV to phonons, so the emission peaks at 1.26 eV. Of that relaxation, 0.24 eV is the correction for the cell's size, mostly for the ions' polarisation beyond it. The motion and its forces are only those within the cell. By the forces that set off that motion, the phonons' mean energy is 115 meV, and so the Huang–Rhys factor is 6.8. That makes the band 0.71 eV wide at half its height in the cold, and 0.71 eV at 300 K. The two states' parabolas cross 0.51 eV up, which is the classical barrier to capture without light. Any error in HSE06's gap passes into these energies. This capture is at the level (+1/0), 2.05 eV above the valence-band top and 1.83 eV below the conduction-band bottom. That isn't among the levels above, since the state at a charge of 0 misses being stable by 0.32 eV where it comes nearest. In that state, one N atom nearby moves 1.4 Å, and then has 1 N at 1.24 Å, while one other N atom moves 1.2 Å.", "The closed shell at a charge of 0 came out unstable beside a stable open one, from whose structure it wasn't started. So a lower form or spin of it may have been missed, and its energy and levels aren't settled.", "These numbers aren't settled, and are only for information. The charges that came out stable are +2, +1 and −4. With the Fermi level at the valence-band top, the formation energy came out at 7.97 eV at a charge of 0. Counted from the valence-band top, the runs put the level (+1/−4) at 1.72 eV.", "With the Fermi level at the valence-band top, the formation energy is 13.12 eV at a charge of −2. By these runs that charge is never stable.", "N₂ and O₂ are taken as no richer than at 1000 K and 1 bar, and all else is at 0 K. With the Fermi level less than 0.24 eV below the conduction-band bottom its energy is below zero, so it would form until it had pushed the Fermi level back.", "The size correction reaches 2.5 eV, so the energy at a charge of −3 and −4 is less sure. Only the nearest neighbours are listed, so longer bonds may be left out. HSE06 often makes so wide a gap too narrow, by a few tenths of an eV or, in the widest, by over 2 eV, so levels may lie further from one edge or both than is given, and one just inside the true gap may be missed. The edges' error also passes into the formation energies of charged states, and of those with a shallow or localised carrier."], "on_the_method": {"known_error": "This sort of defect wasn't checked systematically, but donors' levels deeper than 0.1 eV were 0.4 eV from measured ones on average, and anion vacancies' 0.6 eV; formation energies were 0.5 eV off for Schottky and Frenkel pairs, nearly all in halides, and a like calculation of neutral oxygen vacancies was 0.8 eV off."}}, "run_times": {"this_property": ["Our DFT code, r²SCAN single point (16 atoms, 48 k-points): 8 s on 4 vCPUs (AMD EPYC).", "Our DFT code, HSE06 single point with band energies (16 atoms, 24 k-points, bands at 4 k-points): 72 s on 16 vCPUs (AMD EPYC).", "Our DFT code, r²SCAN single point with band energies (16 atoms, 98 k-points, bands at 4 k-points): 15 s on 4 vCPUs (AMD EPYC).", "Our DFT code, r²SCAN DFPT Γ-point phonons, permittivity and Born charges with their ground state (16 atoms, 48 k-points, further k-points of its own for the field's response): 48 s on 16 vCPUs (AMD EPYC).", "pydefect, finite-size charge corrections, 56 runs: 2 to 6 s each on 4 vCPUs, summing to 3.0 min.", "Its runs, timed or not, include those on the perfect crystal, and any on an element, but not those behind its hull of competing phases."]}}